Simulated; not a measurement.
{"formula": "CdSiP2", "space_group": "I-42d", "property": "the optical frequencies, with the atoms that move in each", "method": {"name": "lattice dynamics at Γ, starting from the crystal as relaxed in BEEF-vdW", "program": "VASP 6.6.1", "run_in": "BEEF-vdW", "as_run": ["VASP calculated the vibrations at Γ from displacements in BEEF-vdW, for the relaxed crystal."], "in_general": "The harmonic frequencies at the zone centre of the primitive cell are calculated in the ground state's own method and magnetic order, for a metal or an insulator. They leave out the longitudinal shift, anharmonicity and the rest of the zone, so they can't show that a crystal is stable. Against 15 or more crystals' measurements, r²SCAN's and HSE06's highest frequency was typically 2 or 3% off, more if soft. Our DFT code gives the force constants, or VASP the forces on displaced atoms, from which our own scripts take them. The scripts impose the crystal's symmetry and the acoustic sum rule, and find the modes."}, "notes": ["VASP calculated the vibrations at Γ from displacements in BEEF-vdW, for the relaxed crystal."], "values": {"lowest_optical_vibration_at_Γ_in_cm⁻¹": 66, "highest_vibration_at_Γ_without_the_longitudinal_shift_in_cm⁻¹": 461}, "structure": {"cell": {"a": 5.756, "c": 10.521}, "sites": [["Cd", "4a", 0, 0, 0], ["Si", "4b", 0, 0, 0.5], ["P", "8d", 0.2986, 0.25, 0.125]], "relaxed_in": "BEEF-vdW", "starting_structure": "a calculated one from the Open Quantum Materials Database"}, "notes_on_the_results": {"notes": ["Optical vibrations at Γ in cm⁻¹, each with the element that has the largest share of its kinetic energy: 66 (×2, 83% Cd), 84 (93% Cd), 104 (38% Cd), 147 (×2, 36% Cd), 242 (×2, 50% P), 267 (×2, 86% P), 282 (100% P), 286 (85% P), 306 (62% P), 309 (100% P), 366 (100% P), 424 (66% Si), 430 (×2, 61% Si), 460 (55% P), 461 (×2, 54% Si). In a polar crystal these are the transverse frequencies.", "Each element's frequency in cm⁻¹, if one of its atoms moved in every primitive cell, all in step, with the other atoms held, as a root mean square over sites and directions: Cd 114, Si 358 and P 310. The root mean square of all the frequencies at Γ, with the three acoustic ones as zero, is 289 cm⁻¹."]}, "run_times": {"this_calculation": ["VASP, BEEF-vdW forces in one displaced cell for Γ phonons, 7 runs (8 atoms, 5×5×5 k-mesh): 93 s to 2.3 min each on 16 vCPUs, summing to 14 min."]}}